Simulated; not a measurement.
{"formula": "Ti12IrIn3", "space_group": "P4/mmm", "property": "Mössbauer parameters", "of": {"nucleus": "193Ir"}, "method": {"name": "r²SCAN", "program": "dft", "known_error": "These runs use the DFT code's usual PAW data, as the ground state did."}, "notes": ["The hyperfine field rests on the calculated magnetic order, leaves out its orbital and dipolar parts, which can be as large, and isn't given as a value. It has hardly been tested at this nucleus, and may be several times off.", "Spin–orbit coupling is left out, which can move the gradients at and beside Ir and In. In our tests it moved some heavy elements' by next to nothing, and Bi's in Bi₂Se₃ by over half.", "The gradients are those of the magnetic state, whose order, uneven filling of the orbitals or slight distortion can give a site a gradient or an asymmetry that the structure's symmetry forbids.", "The remaining notes are on the crystal's structure and ground state.", "r²SCAN can give a metal moments that are too large, or that the real one lacks, and can choose the wrong order."], "caution": "The crystal's structure or ground state is in some doubt; see the notes after the results.", "structure": {"cell": {"a": 4.321, "c": 15.362}, "sites": [["Ti", "1a", 0, 0, 0], ["Ti", "1b", 0, 0, 0.5], ["Ti", "2g", 0, 0, 0.2344], ["Ti", "4i", 0, 0.5, 0.1069], ["Ti", "4i", 0, 0.5, 0.3679], ["Ir", "1c", 0.5, 0.5, 0], ["In", "1d", 0.5, 0.5, 0.5], ["In", "2h", 0.5, 0.5, 0.2391]], "relaxed_in": "r²SCAN", "starting_structure": "a calculated one from the Alexandria database"}, "values": {"sites": {"Ir": {"isomer_shift_mm_per_s": 2.03, "quadrupole_splitting_mm_per_s": 3.35, "Vzz_1e21_V_per_m2": 21.7, "asymmetry": 0, "Vzz_axis": "along c", "contact_hyperfine_field_T": null}}}, "ground_state": {"method": "r²SCAN", "program": "dft", "energy_above_hull_meV_per_atom": 34, "magnetic_order": "ferromagnetic", "kind_of_order_is_decided_in_this_method": false}, "notes_on_the_results": {"notes": ["The parameters are for atoms at rest. Velocities are for the γ ray of 73 keV. The splitting has the sign of eQVzz, for the ground level's tabulated quadrupole moment Q of +751 mb (Stone, IAEA, INDC(NDS)-0833, 2021).", "At Ir the calculation gives a contact hyperfine field of −57.4 T, counted as positive along the crystal's net spin moment.", "By Löwdin's projections in the DFT code, Ir's d orbitals hold 7.95 electrons, and dxy + dx²−y² − (dxz + dyz)/2 − dz² is −0.05, with z along the axis of Vzz. These counts move charge from anions to cations, so they compare only between sites with like neighbours, and to about 0.03 electron. A positive imbalance makes Vzz more positive, but uneven p orbitals, which aren't counted, often outweigh it.", "The isomer shift is against Ir metal, from the density at the nucleus by a straight line that is fitted to the measured shifts of 7 sites. So few sites make the known error itself unsure, and five of them are complex ions, which we calculated in salts of our own choice.", "The remaining notes are on the crystal's structure and ground state.", "The magnetic order is undecided, since the lowest states are too close to rank with confidence."]}, "run_times": {"this_property": ["r²SCAN single point with electric field gradients (16 atoms, 726 k-points, spin-polarised): 1.8 min on 16 vCPUs (Intel Xeon).", "r²SCAN single point with electric field gradients on a coarser k-mesh as a check (16 atoms, 324 k-points, spin-polarised): 4.4 min on 4 vCPUs (Intel Xeon).", "r²SCAN single point (16 atoms, 324 k-points, spin-polarised): 32 s on 16 vCPUs (AMD EPYC).", "Together these used 54 vCPU-minutes."]}}